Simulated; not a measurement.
{"title": "PH₂C(CH₃)₃(g) → PHC(CH₃)₃* + H*, at the two atoms of one dimer (bare In and bare P) on InP(001)-2×4 with mixed dimers", "sort": "dissociative adsorption", "process": "epitaxy on InP from the vapour, or its doping, pretreatment or contamination", "equation": "PH₂C(CH₃)₃(g) → PHC(CH₃)₃* + H*", "surface": "InP(001)-2×4 with mixed dimers: one In–P dimer on a whole layer of paired In atoms. It is clean. The site is the two atoms of one dimer (In and P), which are bare. In the equation, * marks a group on the surface.", "molecules": ["tert-butylphosphine"], "series": [{"series": "dissociative adsorption, as the reaction changes (crystal: InP; face: (001)-2×4 with mixed dimers; cover of the other sites: none; at the two atoms of one dimer (bare In and bare P))", "what_changes": "the reaction", "here": "PH₂C(CH₃)₃(g) → PHC(CH₃)₃* + H*"}, {"series": "dissociative adsorption, as the crystal changes (reaction: PH₂C(CH₃)₃(g) → PHC(CH₃)₃* + H*; face: (001)-2×4 with mixed dimers; cover of the other sites: none; site: the two atoms of one dimer)", "what_changes": "the crystal", "here": "InP, at the two atoms of one dimer (bare In and bare P)"}, {"series": "dissociative adsorption, as the face changes (reaction: PH₂C(CH₃)₃(g) → PHC(CH₃)₃* + H*; crystal: InP; cover of the other sites: none)", "what_changes": "the face", "here": "(001)-2×4 with mixed dimers, at the two atoms of one dimer (bare In and bare P)"}], "method": {"slab": "The slab has 7 atomic layers, and was built at the bulk's r²SCAN+rVV10 lattice constants. Its lowest two layers are held, as is the underside's ending of H on three dangling bonds in four. The top's reconstruction and cover were chosen, and weren't tested against others. For this record DFT relaxed all but the 56 held atoms of the slab's 124 (In₅₀P₅₀H₂₄), in a periodic cell of 16.65 by 16.65 Å at 90° (2.77 nm²) that is 27.5 Å high.", "dft": "Plane-wave PAW DFT in our DFT code, with a cutoff of 510 eV (around which the plane waves fade out), the single k-point (0.25, 0.25), Gaussian smearing of 0.02 eV and a dipole correction. Each gas is one molecule in a box, at the same cutoff. Structures were converged on r²SCAN+rVV10's own forces, to 0.03 eV/Å unless a doubt says otherwise, by our optimiser, in which a learned potential only chooses the next point. Each energy is then a single point with a search for lower electronic states, magnetic ones included. The values in HSE06-D3(BJ), rev-vdW-DF2, RPBE and ωB97M-V are such single points on r²SCAN+rVV10's structures, and not those methods' own minima or saddles. RPBE has no dispersion term, so can put a state that dispersion binds, as it does a large adsorbed molecule, far too high.", "search": "Paths were searched with the potential PET-MAD (PET-MAD-S 1.6, learned from r²SCAN without spin), with D3(BJ) added. From 2 choices of reacting atoms it relaxed 112 poses with the bonds half made, tried to climb from 16 of them to saddles, and drove the bonds from 10 other starts, and found 23 paths, repeats included. The choices were of these sorts: PHC(CH₃)₃ goes to the In atom and H to the P atom; PHC(CH₃)₃ goes to the P atom and H to the In atom. 3 of the lowest paths were then tried in DFT. The record gives one that runs downhill from the gas if there is one, and otherwise the lowest, preferring those without side reactions. Each saddle has a negative curvature in DFT, and was followed down on both sides. A lower path, or another reaction altogether, may exist. Any barrier between the gas and the path's start wasn't searched for in DFT.", "zero_point_terms": "They are harmonic, from the vibrations of 10 atoms at and around the reacting bonds, with all the others held. Each is for r²SCAN+rVV10's own states, and needn't suit a method whose value is between others. None is given for a value whose free molecule isn't wholly among those atoms.", "warnings": "The optimiser's points go through the program's interface for dynamics, which can warn of a trajectory's energy whenever the search jumps to an unrelated structure. A real change of electronic state at a given structure shows against its single point, and is then listed as a doubt."}, "known_errors": ["This sort of step missed our check against measurements. Against 3 measured activation energies of hydrides' and HCl's sticking on Si(001) and Ge(001), with zero-point terms added and the lowest of our mechanisms for each, r²SCAN+rVV10 was off by 0.33 eV on average (98% of their mean size), and too low in each. On the same structures the error was 0.26 eV (77%) in HSE06-D3(BJ), 0.21 eV (62%) in rev-vdW-DF2, 0.19 eV (57%) in RPBE. An apparent activation energy of sticking is only a rough measure of the saddle's energy from the gas.", "In 94 random steps of this kind, a second search with two to four times the tries found a path more than 0.1 eV lower, or one with no barrier, in 6, where barriers averaged 1.0 eV. Six slower ones hadn't ended, and neither search can find a mechanism that wasn't among its routes.", "On our structures, mostly of non-metals, VASP's single points repeated 133 of r²SCAN+rVV10's barriers to 0.008 eV on average (1% of their mean size), and 159 reaction energies to 0.012 eV (1%). A finer k-mesh moved such values by under 0.01 eV on average (under 1%), and by 0.17 eV at most.", "Energies are electronic ones, extrapolated to no smearing, with no zero-point, thermal or entropy terms and no spin–orbit coupling. They hold for this slab and coverage, and the slab's size wasn't varied for this case."], "reacting_bonds": {"site_and_mechanism": "PHC(CH₃)₃ goes to the In atom and H to the P atom", "bonds_to_form": ["P125–In2", "H139–P3"], "bonds_to_break": ["P125–H139"]}, "outcome": "One saddle was found on the path.", "values": [{"quantity": "barrier", "definition": "The energy of the saddle less that of the adsorbed complex. The path itself starts 0.14 eV above the latter, and no barrier between those two was calculated.", "eV": {"r²SCAN+rVV10": 1.12, "HSE06-D3(BJ)": 1.22, "rev-vdW-DF2": 1.09, "RPBE": 0.82, "ωB97M-V": 1.43}, "agreement": "The slab's 4 methods with dispersion span 0.34 eV, or 30% of r²SCAN+rVV10's value.", "zero_point_term_to_add_eV": {"r²SCAN+rVV10": -0.12}}, {"quantity": "saddle's energy from the gas", "definition": "The energy of the saddle less that of the reactants apart. It's negative where the saddle lies below the gas's level.", "eV": {"r²SCAN+rVV10": 0.09, "HSE06-D3(BJ)": 0.02, "rev-vdW-DF2": 0.23, "RPBE": 0.76, "ωB97M-V": 0.39}, "agreement": "The slab's 4 methods with dispersion agree on the sign, and span 0.37 eV. RPBE, without dispersion, has the same sign as r²SCAN+rVV10."}, {"quantity": "reverse barrier", "definition": "The energy of the saddle less that of the path's end.", "eV": {"r²SCAN+rVV10": 0.96, "HSE06-D3(BJ)": 1.01, "rev-vdW-DF2": 0.95, "RPBE": 1.04, "ωB97M-V": 1.3}, "agreement": "The slab's 4 methods with dispersion span 0.35 eV, or 36% of r²SCAN+rVV10's value.", "zero_point_term_to_add_eV": {"r²SCAN+rVV10": -0.09}}, {"quantity": "adsorption energy", "definition": "The energy of the adsorbed complex less that of the reactants apart. It's negative where the gas binds, before it reacts. Only places near the reacting sites were searched.", "eV": {"r²SCAN+rVV10": -1.03, "HSE06-D3(BJ)": -1.2, "rev-vdW-DF2": -0.86, "RPBE": -0.06, "ωB97M-V": -1.04}, "agreement": "The slab's 4 methods with dispersion agree on the sign, and span 0.34 eV, or 33% of r²SCAN+rVV10's value. RPBE, without dispersion, has the same sign as r²SCAN+rVV10."}, {"quantity": "reaction energy", "definition": "The energy of the path's end less that of the reactants apart. It's negative where the step releases energy. The product is the minimum in which this path ends, and may not be the lowest.", "eV": {"r²SCAN+rVV10": -0.87, "HSE06-D3(BJ)": -0.99, "rev-vdW-DF2": -0.73, "RPBE": -0.28, "ωB97M-V": -0.91}, "agreement": "The slab's 4 methods with dispersion agree on the sign, and span 0.26 eV, or 30% of r²SCAN+rVV10's value. RPBE, without dispersion, has the same sign as r²SCAN+rVV10."}], "rate_constants": {"about": "log₁₀ of rates in s⁻¹ over one saddle at one site, by harmonic transition-state theory. Each takes its method's energies, and r²SCAN+rVV10's quantum vibrations of the atoms that the zero-point terms cover, with those under 50 cm⁻¹ raised to that. The spread is that of the methods with dispersion. It isn't the whole error, since tunnelling, other paths, anharmonic motion and the other atoms' entropy are left out. None is given where a barrier is too low for the theory, or from a molecule that the method binds by under 3kT. They haven't been checked against measurements, and aren't rates of growth or etching.", "tables": [{"of": "From the adsorbed complex over the saddle. The molecule can desorb instead, so this doesn't rank gases by how readily they react.", "rates": [{"celsius": 400, "log10_per_second": {"r²SCAN+rVV10": 5.0, "HSE06-D3(BJ)": 4.3, "rev-vdW-DF2": 5.2, "RPBE": null, "ωB97M-V": 2.7}, "spread_in_decades": 2.5}, {"celsius": 550, "log10_per_second": {"r²SCAN+rVV10": 6.4, "HSE06-D3(BJ)": 5.8, "rev-vdW-DF2": 6.6, "RPBE": null, "ωB97M-V": 4.5}, "spread_in_decades": 2.1}, {"celsius": 700, "log10_per_second": {"r²SCAN+rVV10": 7.4, "HSE06-D3(BJ)": 6.9, "rev-vdW-DF2": 7.6, "RPBE": null, "ωB97M-V": 5.8}, "spread_in_decades": 1.8}]}, {"of": "Backwards from the path's end over the saddle.", "rates": [{"celsius": 400, "log10_per_second": {"r²SCAN+rVV10": 6.1, "HSE06-D3(BJ)": 5.7, "rev-vdW-DF2": 6.2, "RPBE": 5.5, "ωB97M-V": 3.6}, "spread_in_decades": 2.6}, {"celsius": 550, "log10_per_second": {"r²SCAN+rVV10": 7.4, "HSE06-D3(BJ)": 7.0, "rev-vdW-DF2": 7.4, "RPBE": 6.9, "ωB97M-V": 5.3}, "spread_in_decades": 2.1}, {"celsius": 700, "log10_per_second": {"r²SCAN+rVV10": 8.2, "HSE06-D3(BJ)": 7.9, "rev-vdW-DF2": 8.3, "RPBE": 7.8, "ωB97M-V": 6.5}, "spread_in_decades": 1.8}]}]}, "states": {"about": "All of these are r²SCAN+rVV10's, unless a key names another method. An atom's number is its place in the cell, and a bonded neighbour is any atom within about 1.3 times the sum of the covalent radii, which at a saddle can be a mere contact. Energies count from the surface before the step, with any arriving gas far away. An imaginary wavenumber is from DFT's curvature along a direction that the optimiser's model gave, so its size is a lower limit. Stiff vibrations are the harmonic ones above 1300 cm⁻¹, of the atoms around the reacting bonds alone. A slab's gap and edges are those of the whole thin slab at its k-points, surface states and underside included, so they aren't the material's own. Those points omit Γ, so they can overstate even the slab's gap, and serve only to compare states. Where a molecule has no bound empty level, its LUMO is a state of its box. The dipole is the whole cell's, and is positive where its positive end is on top.", "in_order": [{"state": "the surface before the step", "is": "a minimum", "bonded_neighbours_Å": {"In2": "P3 2.56, In11 2.82, In10 2.82", "P3": "In15 2.56, In14 2.56, In2 2.56"}, "bader_charges_e": {"In2": 0.45, "P3": -0.83}, "gap_eV": {"r²SCAN+rVV10": 1.38, "HSE06-D3(BJ)": 1.7}, "band_edges_from_the_vacuum_eV": {"r²SCAN+rVV10": {"highest_filled": -4.67, "lowest_empty": -3.29}, "HSE06-D3(BJ)": {"highest_filled": -4.77, "lowest_empty": -3.07}}, "dipole_e_Å": 0.25}, {"state": "the arriving gas", "is": "a molecule of PC₄H₁₁", "lengths_Å": {"P125–H139": 1.42}, "stiff_vibrations_per_cm": [2367, 2375], "bonded_neighbours_Å": {"P125": "H140 1.42, H139 1.42, C126 1.88", "H139": "P125 1.42"}, "bader_charges_e": {"P125": 1.44, "H139": -0.53}, "homo_lumo_gap_eV": {"r²SCAN+rVV10": 5.8, "HSE06-D3(BJ)": 6.06}}, {"state": "the adsorbed complex", "is": "a minimum off the path, the lowest that was found with the gas whole, which may lie at another site", "energy_eV": -1.03, "lengths_Å": {"P125–H139": 1.41, "P125–In9": 2.71, "H140–In12": 3.05}, "stiff_vibrations_per_cm": [2386, 2414], "bonded_neighbours_Å": {"In9": "P29 2.59, P25 2.59, P125 2.71, In10 2.86", "In12": "P28 2.58, P32 2.58, In11 2.87", "P125": "H139 1.41, H140 1.42, C126 1.86, In9 2.71", "H139": "P125 1.41", "H140": "P125 1.42"}, "bader_charges_e": {"In9": 0.61, "In12": 0.54, "P125": 1.48, "H139": -0.51, "H140": -0.51, "sum over the atoms from the gas": 0.11}, "gap_eV": {"r²SCAN+rVV10": 1.36, "HSE06-D3(BJ)": 1.7}, "dipole_e_Å": 0.72, "other_bonds_since_the_reactants": "In9–P125 formed"}, {"state": "the path's start", "is": "a minimum", "energy_eV": -0.89, "lengths_Å": {"P125–In2": 2.69, "H139–P3": 3.84, "P125–H139": 1.41}}, {"state": "the saddle", "is": "a saddle", "energy_eV": 0.09, "lengths_Å": {"P125–In2": 2.58, "H139–P3": 1.72, "P125–H139": 1.76}, "angles_deg": {"H139–P125–In2": 77, "P125–H139–P3": 132}, "imaginary_wavenumber_per_cm": 929, "stiff_vibrations_per_cm": [2349], "bonded_neighbours_Å": {"In2": "P125 2.58, P3 2.68, In11 2.80, In10 2.81", "P3": "H139 1.72, In15 2.56, In14 2.56, In2 2.68", "P125": "H140 1.42, H139 1.76, C126 1.87, In2 2.58", "H139": "P3 1.72, P125 1.76"}, "bader_charges_e": {"In2": 0.47, "P3": -0.78, "P125": 0.73, "H139": 0.05, "sum over the atoms from the gas": -0.1}, "gap_eV": {"r²SCAN+rVV10": 1.36, "HSE06-D3(BJ)": 1.73}, "dipole_e_Å": 0.62}, {"state": "the path's end", "is": "a minimum", "energy_eV": -0.87, "lengths_Å": {"P125–In2": 2.53, "H139–P3": 1.42, "P125–H139": 3.88}, "stiff_vibrations_per_cm": [2356, 2393], "bonded_neighbours_Å": {"In2": "P125 2.53, P3 2.73, In11 2.83, In10 2.84", "P3": "H139 1.42, In14 2.60, In15 2.60, In2 2.73", "P125": "H140 1.42, C126 1.90, In2 2.53", "H139": "P3 1.42"}, "bader_charges_e": {"In2": 0.51, "P3": -0.13, "P125": 0.61, "H139": -0.5, "sum over the atoms from the gas": -0.8}, "gap_eV": {"r²SCAN+rVV10": 1.33, "HSE06-D3(BJ)": 1.69}, "dipole_e_Å": 0.16}]}, "structures": {"about": "Positions in Å of the reacting groups and the atoms that hold them, with the vacuum along +z. The slab is periodic in its plane, so two bonded atoms may be printed a cell apart. The minima and saddles are r²SCAN+rVV10's.", "the path's start": "In2 8.41 7.35 15.68; P3 8.39 9.94 15.84; In10 6.13 6.29 14.39; In11 10.70 6.32 14.42; In14 6.49 10.32 14.17; In15 10.29 10.30 14.16; P125 8.19 6.99 18.34; C126 6.49 7.09 19.08; C127 5.74 5.82 18.65; H128 4.71 5.87 19.03; H129 5.69 5.73 17.57; H130 6.20 4.92 19.05; C131 6.58 7.17 20.60; H132 5.56 7.21 21.02; H133 7.08 6.31 21.02; H134 7.10 8.07 20.92; C135 5.80 8.33 18.50; H136 4.80 8.41 18.93; H137 6.35 9.24 18.74; H138 5.71 8.27 17.42; H139 8.90 7.96 19.09; H140 8.71 5.83 18.95", "the saddle": "In2 8.41 7.17 15.84; P3 8.39 9.84 15.65; In10 6.16 6.26 14.42; In11 10.67 6.31 14.43; In14 6.37 10.35 14.16; In15 10.42 10.33 14.15; P125 8.27 8.05 18.27; C126 6.55 7.93 19.00; C127 6.14 6.46 19.16; H128 5.14 6.40 19.59; H129 6.14 5.94 18.20; H130 6.82 5.93 19.83; C131 6.54 8.63 20.36; H132 5.54 8.59 20.79; H133 7.23 8.15 21.06; H134 6.83 9.68 20.26; C135 5.58 8.63 18.05; H136 4.57 8.60 18.47; H137 5.85 9.68 17.90; H138 5.54 8.15 17.07; H139 8.45 9.53 17.34; H140 9.05 7.47 19.31", "the path's end": "In2 8.40 7.04 16.11; P3 8.39 9.71 15.52; In10 6.23 6.28 14.44; In11 10.58 6.31 14.47; In14 6.29 10.34 14.12; In15 10.48 10.32 14.11; P125 8.44 7.12 18.63; C126 6.61 7.04 19.12; C127 5.91 5.77 18.66; H128 4.86 5.78 18.98; H129 5.92 5.68 17.57; H130 6.38 4.88 19.07; C131 6.57 7.10 20.66; H132 5.54 7.09 21.01; H133 7.09 6.25 21.10; H134 7.05 8.01 21.03; C135 5.91 8.27 18.55; H136 4.88 8.32 18.92; H137 6.41 9.20 18.84; H138 5.87 8.24 17.46; H139 8.41 10.49 16.71; H140 8.73 5.74 18.78"}, "run_times": ["relaxations with the learned potential PET-MAD and D3(BJ) (124 atoms): 37 s on 8 vCPUs (AMD EPYC).", "search for the step's paths with the learned potential PET-MAD and D3(BJ) (140 atoms): 1,395 s on 16 vCPUs (AMD EPYC).", "r²SCAN+rVV10 relaxation in our DFT code, with the learned potential PET-MAD choosing the steps, 4 runs (124 to 140 atoms): 104 to 337 s each on 16 vCPUs (AMD EPYC, Intel Xeon).", "r²SCAN+rVV10 single point in our DFT code, with a search for lower electronic states, 7 runs (124 to 140 atoms): 160 to 608 s each on 16 vCPUs (AMD EPYC, AMD EPYC 9R45, Intel Xeon).", "r²SCAN+rVV10 relaxation of a molecule in our DFT code, with the learned potential PET-MAD choosing the steps (16 atoms): 19 s on 8 vCPUs (AMD EPYC).", "r²SCAN+rVV10 single point of a molecule in our DFT code, with a search for lower electronic states (16 atoms): 26 s on 8 vCPUs (AMD EPYC).", "r²SCAN+rVV10 search for saddles and their ends in our DFT code, with the learned potential PET-MAD choosing the steps (140 atoms): 2,036 s on 16 vCPUs (AMD EPYC).", "rev-vdW-DF2 single point of a molecule in our DFT code, with a search for lower electronic states (16 atoms): 16 s on 8 vCPUs (AMD EPYC).", "RPBE single point of a molecule in our DFT code, with a search for lower electronic states (16 atoms): 11 s on 8 vCPUs (AMD EPYC).", "HSE06-D3(BJ) single point of a molecule in our DFT code, with a search for lower electronic states (16 atoms): 23 s on 8 vCPUs (AMD EPYC).", "ωB97M-V single point of a molecule in our DFT code, with a search for lower electronic states (16 atoms): 53 s on 8 vCPUs (AMD EPYC).", "rev-vdW-DF2 single point in our DFT code, with a search for lower electronic states (124 atoms): 137 s on 16 vCPUs (AMD EPYC).", "RPBE single point in our DFT code, with a search for lower electronic states (124 atoms): 253 s on 16 vCPUs (Intel Xeon).", "HSE06-D3(BJ) single point in our DFT code, with a search for lower electronic states (124 atoms): 2,282 s on 16 vCPUs (Intel Xeon).", "a run of our DFT code that needed more memory, 2 runs (124 to 140 atoms): 1,147 to 2,548 s each on 16 vCPUs (Intel Xeon).", "ωB97M-V single point in our DFT code, with a search for lower electronic states (124 atoms): 4,007 s on 32 vCPUs (AMD EPYC 9755).", "rev-vdW-DF2 single points on 3 structures in our DFT code, with a search for lower electronic states (140 atoms): 727 s on 16 vCPUs (Intel Xeon).", "RPBE single points on 3 structures in our DFT code, with a search for lower electronic states (140 atoms): 918 s on 16 vCPUs (Intel Xeon).", "HSE06-D3(BJ) single points on 3 structures in our DFT code, with a search for lower electronic states (140 atoms): 9,870 s on 16 vCPUs (Intel Xeon).", "ωB97M-V single points on 3 structures in our DFT code, with a search for lower electronic states (140 atoms): 17,430 s on 32 vCPUs (Intel Xeon).", "r²SCAN+rVV10 force constants by finite differences in our DFT code, 4 runs (124 to 140 atoms): 1,276 to 4,798 s each on 16 vCPUs (AMD EPYC, Intel Xeon).", "r²SCAN+rVV10 force constants by finite differences in our DFT code (16 atoms): 73 s on 8 vCPUs (AMD EPYC)."]}